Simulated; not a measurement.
{"formula": "Rb2KTl3F6", "space_group": "C2/m", "property": "electric field gradients and quadrupole couplings", "method": {"name": "r²SCAN", "program": "dft", "known_error": "In our tests on 74 crystals, 83 quadrupole couplings of various elements lay typically 10% from the measured ones, and within 25% four times in five, though small ones can be far off."}, "notes": ["The gradients are for atoms at rest. Vzz is the tensor's principal value of largest size. A coupling is the size of eQVzz/h, for the isotope's tabulated quadrupole moment Q (Stone, IAEA, INDC(NDS)-0833, 2021). A site's number counts its element's sites in the structure's order.", "Spin–orbit coupling is left out, which can move the gradients at and beside Tl. In our tests it moved some heavy elements' by next to nothing, and Bi's in Bi₂Se₃ by over half.", "We haven't compared a gradient at Tl1 and Tl2 with measurement, so the known error doesn't cover it.", "The remaining notes are on the crystal's structure and ground state.", "Without spin–orbit coupling, the gap in r²SCAN of a halide of Tl or Pb is typically about 10% too narrow.", "With spin–orbit coupling a gap in r²SCAN is usually too narrow, so it needn't be nearer the real one than the gap without."], "caution": "Some of these results are doubtful; see the notes after them.", "structure": {"cell": {"a": 17.201, "b": 3.9, "c": 7.888, "beta": 103.61}, "sites": [["Rb", "4i", 0.333, 0, 0.6738], ["K", "2a", 0, 0, 0], ["Tl", "2c", 0, 0, 0.5], ["Tl", "4i", 0.3372, 0, 0.1651], ["F", "4i", 0.1548, 0, 0.0693], ["F", "4i", 0.1638, 0, 0.575], ["F", "4i", 0.496, 0, 0.2361]], "relaxed_in": "r²SCAN", "starting_structure": "a calculated one from the Alexandria database"}, "values": {"sites": {"Rb": {"Vzz_1e21_V_per_m2": -1.44, "asymmetry": 0.82, "isotope": "87Rb", "quadrupole_coupling_size_MHz": 4.66, "highest_NQR_line_MHz": 2.57}, "K": {"Vzz_1e21_V_per_m2": -1.56, "asymmetry": 0.34, "Vzz_axis": "along a", "isotope": "39K", "quadrupole_coupling_size_MHz": 2.28, "highest_NQR_line_MHz": 1.16}, "Tl1": {"Vzz_1e21_V_per_m2": -5.42, "asymmetry": 0.21}, "Tl2": {"Vzz_1e21_V_per_m2": 1.76, "asymmetry": 0.25}, "F1": {"Vzz_1e21_V_per_m2": -0.84, "asymmetry": 0.35}, "F2": {"Vzz_1e21_V_per_m2": 0.46, "asymmetry": 0.38}, "F3": {"Vzz_1e21_V_per_m2": 0.53, "asymmetry": 0.19}}}, "ground_state": {"method": "r²SCAN", "program": "dft", "energy_above_hull_meV_per_atom": 29, "magnetic_order": "none"}, "notes_on_the_results": {"notes": ["Where the asymmetry is near 1, Vzz's sign and axis say little."]}, "run_times": {"this_property": ["r²SCAN single point with electric field gradients (12 atoms, 160 k-points): 21 s on 4 vCPUs (Intel Xeon)."]}}